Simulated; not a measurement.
{"formula": "Y2W2Si2C", "space_group": "C2/m", "property": "electric field gradients and quadrupole couplings", "method": {"name": "r²SCAN", "program": "dft", "known_error": "In our tests on 74 crystals, 83 quadrupole couplings of various elements lay typically 10% from the measured ones, and within 25% four times in five, though small ones can be far off."}, "notes": ["The gradients are for atoms at rest. Vzz is the tensor's principal value of largest size.", "Spin–orbit coupling is left out, which can move the gradients at and beside W. In our tests it moved some heavy elements' by next to nothing, and Bi's in Bi₂Se₃ by over half.", "We haven't compared a gradient at W with measurement, so the known error doesn't cover it."], "caution": "Some of these results are doubtful; see the notes after them.", "structure": {"cell": {"a": 11.043, "b": 3.838, "c": 7.117, "beta": 125.39}, "sites": [["Y", "4i", 0.4247, 0, 0.7028], ["W", "4i", 0.2074, 0, 0.0833], ["Si", "4i", 0.1321, 0, 0.6632], ["C", "2a", 0, 0, 0]], "relaxed_in": "r²SCAN", "starting_structure": "a calculated one from the Open Quantum Materials Database"}, "values": {"sites": {"Y": {"Vzz_1e21_V_per_m2": 2.22, "asymmetry": 0.12}, "W": {"Vzz_1e21_V_per_m2": -27.7, "asymmetry": 0.32}, "Si": {"Vzz_1e21_V_per_m2": 2.5, "asymmetry": 0.66}, "C": {"Vzz_1e21_V_per_m2": -3.34, "asymmetry": 0.5, "Vzz_axis": "towards a neighbouring W"}}}, "ground_state": {"method": "r²SCAN", "program": "dft", "energy_above_hull_meV_per_atom": 0, "magnetic_order": "none"}, "notes_on_the_results": {"notes": ["By Löwdin's projections, C's p orbital along the axis of Vzz holds 1.23 electrons, and the two across it 1.09 each on average. These counts move charge from anions to cations, so they compare only between sites with like neighbours, and to about 0.03 electron. In our tests an imbalance of under 0.2 electron followed the gradient poorly.", "At Y, W and Si, a coarser mesh of k-points may change the gradient by up to a quarter, or by 0.04 × 10²¹ V/m² where it is small."]}, "run_times": {"this_property": ["r²SCAN single point with electric field gradients, 2 runs (7 atoms): 13 s (1,701 k-points) and 22 s (3,456 k-points) on 16 vCPUs (AMD EPYC).", "r²SCAN single point (7 atoms, 756 k-points): 8 s on 16 vCPUs (AMD EPYC).", "Together these used 11 vCPU-minutes."]}}